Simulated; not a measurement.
{"formula": "Mg8CuAg2", "space_group": "C2/m", "property": "relaxed structure and formation energy", "method": {"name": "r²SCAN", "program": "dft", "known_error": "On alloys and other crystals with few anions or none in our tests, it missed measured formation enthalpies by 0.05 eV per atom and volumes by 1.5% on average. Its competing phases and elements may have used any of our builds. Put on one zero, their energies agreed within 0.13 meV per atom in nine of ten, but about one magnetic run in fifty ended in another state."}, "notes": ["A learned potential took the relaxation's first steps, and DFT finished it. No distortion of lower symmetry was looked for, except any that an order of spins or orbitals brings, so the crystal may be unstable against one.", "The hull is built from a list of measured and predicted phases of these elements, in the same method. Most of those were relaxed by a learned potential and then loosely by DFT, which in a few left the potential's cell as it was.", "In our tests the cohesive energies of 22 transition metals missed by 0.4 eV per atom on average, and a compound carries its elements' errors in proportion.", "The states at the Fermi level are averaged over about 0.1 eV.", "A label such as Mg1 counts that element's sites, in the structure's order.", "The formation energy is relative to hcp Mg, fcc Cu and fcc Ag.", "Our list of phases has no other structure of this formula, so none was compared."], "structure": {"cell": {"a": 15.273, "b": 4.687, "c": 6.576, "beta": 113.33}, "sites": [["Mg", "4i", 0.107, 0, 0.4273], ["Mg", "4i", 0.1593, 0, 0.9251], ["Mg", "4i", 0.3145, 0, 0.752], ["Mg", "4i", 0.482, 0, 0.2275], ["Cu", "2a", 0, 0, 0], ["Ag", "4i", 0.3189, 0, 0.3262]], "relaxed_in": "r²SCAN", "before_relaxation": {"source": "a calculated one from the Alexandria database", "space_group": "C2/m", "cell": {"a": 15.285, "b": 4.717, "c": 6.692, "beta": 113.63}, "sites": [["Mg", "4i", 0.1066, 0, 0.4279], ["Mg", "4i", 0.16, 0, 0.923], ["Mg", "4i", 0.3162, 0, 0.7542], ["Mg", "4i", 0.4813, 0, 0.2279], ["Cu", "2a", 0, 0, 0], ["Ag", "4i", 0.318, 0, 0.3291]]}}, "values": {"formation_energy_eV_per_atom": -0.079, "energy_above_hull_meV_per_atom": 42, "cohesive_energy_eV_per_atom": 2.2, "band_gap_eV": 0.0, "states_at_fermi_level_per_eV_per_atom": 0.3, "unenhanced_sommerfeld_coefficient_mJ_per_K2_per_mol_of_atoms": 0.72, "density_g_per_cm3": 3.64, "volume_Å3_per_atom": 19.65, "magnetic_order": "none", "dimensions_of_bonding": 3, "is_polar": false, "nearest_neighbours_Å": {"Mg–Cu": 2.63, "Mg–Ag": 2.79}, "neighbours": {"Mg1": "1 Cu at 2.63 Å, 2 Ag at 2.82 Å and 6 Mg at 2.98 to 3.07 Å", "Mg2": "1 Cu at 2.67 Å, 3 Ag (1 at 2.79 and 2 at 2.96 Å) and 6 Mg at 3.01 to 3.08 Å", "Mg3": "3 Ag (1 at 2.83 and 2 at 3.01 Å) and 8 Mg at 3.01 to 3.16 Å", "Mg4": "2 Ag at 2.81 and 3.29 Å, 2 Cu at 2.85 Å and 8 Mg at 2.98 to 3.40 Å", "Cu": "8 Mg (2 at 2.63, 2 at 2.67 and 4 at 2.85 Å) [distorted cube]", "Ag": "10 Mg at 2.79 to 3.29 Å"}, "lowest_mixture_of_other_formulas": [{"formula": "Mg26Ag7", "space_group": "Fm-3", "share_of_atoms": 0.5, "formation_energy_eV_per_atom": -0.117, "structure_is_from": "the Materials Project"}, {"formula": "Mg2Cu", "space_group": "Fddd", "share_of_atoms": 0.273, "formation_energy_eV_per_atom": -0.095, "structure_is_from": "the Materials Project"}, {"formula": "Mg2Ag", "space_group": "Fd-3m", "share_of_atoms": 0.227, "formation_energy_eV_per_atom": -0.16, "structure_is_from": "Alexandria"}], "energy_above_that_mixture_meV_per_atom": 42}, "notes_on_the_results": {"notes": ["No moments survive from a start with parallel spins."]}, "run_times": {"relaxation_and_ground_state": ["The learned potential PET-MAD, first guess at the structure, which DFT may not use (11 atoms): 15 s on 4 vCPUs (AMD EPYC).", "r²SCAN single point, 2 runs (11 atoms): 11 s (160 k-points, light settings) and 16 s (48 k-points, spin-polarised) on 4 vCPUs (AMD EPYC).", "r²SCAN single point, 2 runs (11 atoms): 8 s (160 k-points, spin-polarised, light settings) and 11 s (432 k-points) on 16 vCPUs (AMD EPYC).", "r²SCAN relaxation, 2 runs (11 atoms, 4 steps): 10 s (200 k-points) and 17 s (432 k-points) on 16 vCPUs (AMD EPYC).", "r²SCAN single point with band energies (11 atoms, 243 k-points, bands at 282 k-points): 13 s on 16 vCPUs (AMD EPYC).", "Together these used 19 vCPU-minutes."]}}